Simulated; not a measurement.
{"formula": "In2SnBr6", "space_group": "R3", "property": "Bader charges", "method": {"name": "r²SCAN+rVV10, with Bader's analysis of the density", "program": "our DFT code", "known_error": "In our tests on over 100 crystals, our DFT code's and VASP's mean charges of an element differed by 0.01 e in the median, and by about 0.3 e at most, in perchlorates, where our DFT code's match a calculation with all the electrons."}, "notes": ["Sites are numbered by element in the order of the structure's list, and are given only where an element's atoms differ by 0.05 e or more.", "A Bader charge is not an oxidation state: in a salt it's usually smaller, and in an alloy it also counts how the atoms share the space.", "Our own script averages the atoms' charges, and gives any maximum of the density on a bond between two like atoms of a non-metal or metalloid to those atoms.", "The values leave out spin–orbit coupling.", "The remaining notes are on the crystal's structure and ground state.", "The gap of a halide in r²SCAN+rVV10 is typically 25 to 35% too narrow, by our tests."], "values": {"mean_charges_e": {"In": 1.14, "Sn": 1.2, "Br": -0.58}, "charges_of_unlike_sites_e": {"In1": 0.76, "In2": 1.52}, "mean_basin_volumes_Å3": {"In": 23.4, "Sn": 27.8, "Br": 36.1}}, "structure": {"cell": {"a": 7.441, "c": 18.257}, "sites": [["In", "3a", 0, 0, 0], ["In", "3a", 0, 0, 0.2746], ["Sn", "3a", 0, 0, 0.4766], ["Br", "9b", 0.0155, 0.4445, 0.039], ["Br", "9b", 0.0831, 0.7504, 0.8666]], "relaxed_in": "r²SCAN+rVV10", "starting_structure": "a calculated one from the Alexandria database"}, "ground_state": {"method": "r²SCAN+rVV10", "program": "our DFT code", "energy_above_hull_meV_per_atom": 30, "magnetic_order": "none"}, "run_times": {"this_property": ["Our DFT code, r²SCAN+rVV10 single point with Bader charges (9 atoms, 5×5×5 k-mesh): 32 s on 4 vCPUs (Intel Xeon)."]}}